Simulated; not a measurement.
{"formula": "Pd13Au3", "space_group": "Amm2", "property": "relaxed structure and formation energy", "method": {"name": "r²SCAN", "program": "dft", "known_error": "On alloys and other crystals with few anions or none in our tests, it missed measured formation enthalpies by 0.05 eV per atom and volumes by 1.5% on average. Its competing phases and elements may have used any of our builds. Put on one zero, their energies agreed within 0.13 meV per atom in nine of ten, but about one magnetic run in fifty ended in another state."}, "notes": ["A learned potential took the relaxation's first steps, and DFT finished it. No distortion of lower symmetry was looked for, except any that an order of spins or orbitals brings, so the crystal may be unstable against one.", "The values with spin–orbit coupling rest on a further run, with no atom moved and the spins started along c. All the others leave it out.", "The hull is built from a list of measured and predicted phases of these elements, in the same method. Most of those were relaxed by a learned potential and then loosely by DFT, which in a few left the potential's cell as it was.", "In our tests the cohesive energies of 22 transition metals missed by 0.4 eV per atom on average, and a compound carries its elements' errors in proportion.", "The states at the Fermi level are averaged over about 0.1 eV.", "A label such as Pd1 counts that element's sites, in the structure's order.", "The formation energy is relative to fcc Pd (ferromagnetic in r²SCAN, unlike the real metal; the moments lower that metal by about 10 meV per Pd atom) and fcc Au.", "Our list of phases has no other structure of this formula, so none was compared."], "caution": "Some of these results are doubtful; see the notes after them.", "values": {"formation_energy_eV_per_atom": -0.031, "energy_above_hull_meV_per_atom": 11, "cohesive_energy_eV_per_atom": 4.0, "band_gap_eV": 0.0, "states_at_fermi_level_per_eV_per_atom": 1.28, "unenhanced_sommerfeld_coefficient_mJ_per_K2_per_mol_of_atoms": 3.02, "density_g_per_cm3": 13.28, "volume_Å3_per_atom": 15.43, "magnetic_order": "ferromagnetic", "kind_of_order_is_decided_in_this_method": true, "net_moment_μB_per_formula_unit": 3.98, "formation_energy_with_spin_orbit_eV_per_atom": -0.037, "band_gap_with_spin_orbit_eV": 0.0, "states_at_fermi_level_with_spin_orbit_per_eV_per_atom": 1.41, "dimensions_of_bonding": 3, "is_polar": true, "nearest_neighbours_Å": {"Pd–Pd": 2.76, "Pd–Au": 2.77}, "neighbours": {"Pd1, Pd2, Pd3 and Pd5": "10 Pd at 2.76 to 2.83 Å and 2 Au at 2.79 to 2.81 Å [cuboctahedron]", "Pd4": "11 Pd at 2.77 to 2.81 Å and 1 Au at 2.79 Å [cuboctahedron]", "Pd6": "8 Pd at 2.76 to 2.83 Å and 4 Au (1 at 2.77 and 3 at 2.82 Å) [cuboctahedron]", "Pd7": "9 Pd at 2.77 to 2.81 Å and 3 Au (1 at 2.78 and 2 at 2.81 Å) [cuboctahedron]", "Au1": "10 Pd at 2.77 to 2.82 Å and 2 Au at 2.83 Å [cuboctahedron]", "Au2": "11 Pd at 2.78 to 2.82 Å and 1 Au at 2.83 Å [cuboctahedron]"}, "lowest_mixture_of_other_formulas": [{"formula": "Pd3Au", "space_group": "Pm-3m", "share_of_atoms": 0.75, "formation_energy_eV_per_atom": -0.055, "structure_is_from": "the Materials Project"}, {"formula": "Pd", "share_of_atoms": 0.25}], "energy_above_that_mixture_meV_per_atom": 11}, "structure": {"cell": {"a": 7.897, "b": 7.901, "c": 7.912}, "sites": [["Pd", "2a", 0, 0, 0], ["Pd", "2a", 0, 0, 0.4953], ["Pd", "2b", 0.5, 0, 0.0006], ["Pd", "4c", 0.2485, 0, 0.2468], ["Pd", "4d", 0, 0.2466, 0.2481], ["Pd", "4e", 0.5, 0.2479, 0.2471], ["Pd", "8f", 0.2478, 0.2488, 0.998], ["Au", "2b", 0.5, 0, 0.4948], ["Au", "4c", 0.248, 0, 0.7492]], "relaxed_in": "r²SCAN", "before_relaxation": {"source": "a calculated one from the Alexandria database", "space_group": "Amm2", "cell": {"a": 7.932, "b": 8.003, "c": 8.018}, "sites": [["Pd", "2a", 0, 0, 0], ["Pd", "2a", 0, 0, 0.4949], ["Pd", "2b", 0.5, 0, 0.0003], ["Pd", "4c", 0.2486, 0, 0.2464], ["Pd", "4d", 0, 0.2467, 0.2477], ["Pd", "4e", 0.5, 0.2478, 0.2472], ["Pd", "8f", 0.248, 0.2487, 0.9977], ["Au", "2b", 0.5, 0, 0.4949], ["Au", "4c", 0.248, 0, 0.7488]]}}, "notes_on_the_results": {"notes": ["The relaxed crystal is itself among the listed phases, one from Alexandria.", "DFT often gives a metal weak moments that the real one lacks, so this one's may not be real."]}, "run_times": {"relaxation_and_ground_state": ["The learned potential PET-MAD, first guess at the structure, which DFT may not use (16 atoms): 14 s on 4 vCPUs (AMD EPYC).", "r²SCAN single point, 2 runs (16 atoms): 39 s (32 k-points, spin-polarised) and 40 s (150 k-points, light settings) on 4 vCPUs (Intel Xeon).", "r²SCAN single point, 11 runs (16 atoms): from 24 s (150 k-points, spin-polarised, light settings) to 93 s (392 k-points, spin-polarised) on 16 vCPUs (Intel Xeon), summing to 7.8 min.", "r²SCAN relaxation, 2 runs (16 atoms, 150 k-points, spin-polarised, 5 steps): 71 to 72 s each on 16 vCPUs (Intel Xeon).", "r²SCAN single point with band energies (16 atoms, 392 k-points, bands at 154 k-points, spin-polarised): 4.8 min on 16 vCPUs (Intel Xeon).", "r²SCAN single point with density of states (16 atoms, 72 k-points, 576-point k-mesh for the density of states, spin-polarised): 41 s on 16 vCPUs (Intel Xeon).", "r²SCAN+SOC single point with density of states (16 atoms, 72 k-points, 576-point k-mesh for the density of states): 2.6 min on 16 vCPUs (Intel Xeon).", "Together these used 5.0 vCPU-hours."]}}